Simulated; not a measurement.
{"formula": "GaS", "space_group": "P6_3/mmc", "property": "point defect", "of": {"defect": "S vacancy"}, "method": {"name": "r²SCAN+rVV10 supercell at one k-point, searched from several starting structures in PBEsol, corrected for its size, and set against HSE06's band edges", "program": "VASP 6.6.1, with our DFT code for the band edges and the permittivity, and pydefect 0.10.1 for the correction", "known_error": "Seven anion vacancies' levels were 0.6 eV from measured ones on average; formation energies were 0.5 eV off for Schottky and Frenkel pairs, nearly all in halides, and a like calculation of neutral oxygen vacancies was 0.8 eV off."}, "notes": ["Charges from +2 to −2 were calculated, in a supercell of 56 atoms whose images lie 9.5 Å apart. There, at one mean-value k-point, away from Γ, VASP relaxed 15 defect structures with PBEsol, and then, with r²SCAN+rVV10, the best at each charge that the defect held. A relaxation stops, often at its first step in the second functional, once it is predicted to gain under 4 meV more in the first or 8 meV in the second, and that gain is counted. One that runs out of steps may have up to 50 meV left. The size correction (after Kumagai and Oba) uses a static permittivity of 5.4 to 9.5 by axis.", "The remaining notes are on the crystal's structure and ground state.", "The gap in r²SCAN+rVV10 is typically 20 to 30% too narrow, by our tests."], "caution": "Some of these results are doubtful; see the notes after them.", "values": {"host_band_gap_eV": 2.4, "stable_charges": [0, -1, -2], "transition_levels": [{"charges": "0/-1", "above_valence_band_eV": 1.64, "below_conduction_band_eV": 0.76}, {"charges": "-1/-2", "above_valence_band_eV": 2.06, "below_conduction_band_eV": 0.33}], "formation_energy_with_fermi_level_at_valence_band_top_eV": {"+2": 2.23, "+1": 1.83, "0": 1.59, "-1": 3.23, "-2": 5.29}, "formation_energy_with_fermi_level_in_mid_gap_eV": 1.59, "growth_for_these_energies": {"favours_the_defect": "most", "chemical_potentials_from_elements_at_0_K_eV": {"S": -1.55}, "in_equilibrium_with": ["elemental Ga"]}, "opposite_growth": {"chemical_potentials_from_elements_at_0_K_eV": {"S": -0.98}, "in_equilibrium_with": ["solid Ga₂S₃ from the Materials Project"], "adds_to_formation_energy_eV": 0.56}, "unpaired_electrons": {"0": 0, "-1": 1, "-2": 0}, "capture_of_a_carrier": {"charge_before": -1, "captures": "hole", "zero_phonon_line_eV": 1.64, "relaxation_energy_eV": 0.43, "mean_phonon_energy_meV": 24, "huang_rhys_factor": 18.0, "classical_barrier_to_nonradiative_capture_eV": 0.87, "emission_peak_if_radiative_eV": 1.22, "emission_width_at_300_K_eV": 0.36}}, "structure": {"cell": {"a": 3.581, "c": 15.507}, "sites": [["Ga", "4e", 0, 0, 0.1714], ["S", "4f", "1/3", "2/3", 0.1024]], "relaxed_in": "r²SCAN+rVV10", "starting_structure": "a calculated one from the Materials Project"}, "ground_state": {"method": "r²SCAN+rVV10", "program": "our DFT code", "energy_above_hull_meV_per_atom": 0, "magnetic_order": "none"}, "notes_on_the_results": {"notes": ["Aligned by the mean electrostatic potential, HSE06's valence-band top lies 0.28 eV below r²SCAN+rVV10's, and its conduction-band bottom 0.21 eV above r²SCAN+rVV10's, whose gap is 1.91 eV with the supercell's settings. Unless it is said below, a deep level stays put while those edges move, so its depth changes by that edge's shift.", "No positive state was found to be stable in the gap (though the crossing (+1/0) lies only 0.24 eV inside the valence band).", "At a charge of 0, its 3 nearest Ga (at first 2.33 Å away) move about 0.25 Å inwards. At a charge of −1, with one unpaired electron and 50% of the atoms' spin on three Ga, its 3 nearest Ga (at first 2.33 Å away) move by 0.3 to 0.6 Å inwards. At a charge of −2, its 3 nearest Ga (at first 2.33 Å away) move by 0.2 to 0.8 Å inwards.", "At a charge of −1 the defect can capture a hole from the valence-band top, which frees 1.64 eV. The atoms then move, by 4.2 amu^½ Å in mass-weighted distance, and give 0.43 eV to phonons, so the emission peaks at 1.22 eV. Of that relaxation, 0.09 eV is the correction for the cell's size, mostly for the ions' polarisation beyond it. The motion and its forces are only those within the cell. By the forces that set off that motion, the phonons' mean energy is 24 meV, and so the Huang–Rhys factor is 18. That makes the band 0.24 eV wide at half its height in the cold, and 0.36 eV at 300 K. The two states' parabolas cross 0.87 eV up, which is the classical barrier to capture without light. Any error in HSE06's gap passes into these energies. Stiff modes rule the phonons' mean energy, so the Huang–Rhys factor is a lower bound. In our tests in GaN, this method's emission peaks were 0.15 to 0.9 eV too low.", "At a charge of +2 and +1, where it isn't stable, the last carriers may be the band's own, which only so small a cell holds near the defect."]}, "run_times": {"this_property": ["Our DFT code, r²SCAN single point, 2 runs (8 atoms): 4 s (98 k-points) and 6 s (363 k-points) on 4 vCPUs (Intel Xeon 6975P-C).", "Our DFT code, r²SCAN single point with band energies, 5 runs (8 atoms): from 4 s (98 k-points, bands at 17 k-points) to 8 s (98 k-points, bands at 15 k-points) on 4 vCPUs, summing to 27 s.", "Our DFT code, HSE06 single point with band energies, 2 runs (8 atoms, 98 k-points): 15 s (bands at 1 k-point) and 34 s (bands at 2 k-points) on 16 vCPUs.", "Our DFT code, r²SCAN DFPT Γ-point phonons, permittivity and Born charges with their ground state (8 atoms, 128 k-points, 128-point k-mesh for the density and further k-points of its own for the field's response): 15 s on 16 vCPUs (AMD EPYC).", "pydefect, finite-size charge corrections, 17 runs: 2 to 3 s each on 4 vCPUs (Intel Xeon), summing to 42 s.", "Its runs, timed or not, include those on the perfect crystal, and any on an element, but not those behind its hull of competing phases."]}}